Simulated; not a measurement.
{"formula": "Sr2CoO4", "space_group": "I4/mmm", "property": "Bader charges", "method": {"name": "r²SCAN+U (U = 2.3 eV on Co), with Bader's analysis of the density", "program": "our DFT code", "known_error": "In our tests on over 100 crystals, our DFT code's and VASP's mean charges of an element differed by 0.01 e in the median, and by about 0.3 e at most, in perchlorates, where our DFT code's match a calculation with all the electrons."}, "notes": ["A Bader charge is not an oxidation state: in a salt it's usually smaller, and in an alloy it also counts how the atoms share the space.", "Our own script averages the atoms' charges, and gives any maximum of the density on a bond between two like atoms of a non-metal or metalloid to those atoms.", "Electrons between the atoms, as in an electride, count as an atom's unless the density has a maximum there.", "The remaining notes are on the crystal's structure and ground state.", "A real form can lie above another if it is made at high pressure or temperature. DFT can also misrank two forms, as r²SCAN puts rutile above anatase, and hcp Co above bcc.", "r²SCAN+U can choose the wrong magnetic order, or give one to a crystal that really has none."], "caution": "The crystal's structure or ground state is in some doubt; see the notes after the results.", "values": {"mean_charges_e": {"Sr": 1.6, "Co": 1.75, "O": -1.24}, "mean_basin_volumes_Å3": {"Sr": 16.1, "Co": 6.8, "O": 13.2}}, "structure": {"cell": {"a": 3.884, "c": 12.195}, "sites": [["Sr", "4e", 0, 0, 0.3605], ["Co", "2a", 0, 0, 0], ["O", "4c", 0, 0.5, 0], ["O", "4e", 0, 0, 0.1549]], "relaxed_in": "r²SCAN+U (U = 2.3 eV on Co)", "starting_structure": "a calculated one from the Materials Project"}, "ground_state": {"method": "r²SCAN+U", "program": "our DFT code", "energy_above_hull_meV_per_atom": 11, "magnetic_order": "ferromagnetic", "kind_of_order_is_decided_in_this_method": false}, "notes_on_the_results": {"notes": ["The remaining notes are on the crystal's structure and ground state.", "One compound that might be among its lowest competing phases, Sr₅Co₄O₁₂ (from the Materials Project, space group P-3c1, with 126 atoms in its primitive cell), went uncalculated, so the energy above the hull may be too low.", "Another structure of this formula, one from the Materials Project in space group C2/m, lies 11 meV per atom below the crystal.", "The magnetic order is undecided, since the lowest states are too close to rank with confidence.", "The Co ions lie on a symmetry axis and, by a rough count from the net moment, may have their d level partly filled, and no run started from a Jahn–Teller distortion that alternates from ion to ion. So r²SCAN+U could have missed a gap that needs such a distortion, or an order of the orbitals or charges.", "The crystal comes out as a metal with its U, which suits insulators: a U favours moments, and an order of charges or orbitals that would open a gap can be missed."]}, "run_times": {"this_property": ["Our DFT code, r²SCAN+U single point with Bader charges (7 atoms, 1,600 k-points, spin-polarised): 17 s on 16 vCPUs (AMD EPYC)."]}}